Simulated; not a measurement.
{"formula": "TiMn4Sn", "space_group": "F-43m", "property": "magnetic ground state among collinear orders", "method": {"name": "r²SCAN", "program": "dft", "known_error": "On metals of V to Ni other than oxides and halides in our tests, it told rightly whether a magnet has a net moment or is an antiferromagnet in 82 of 96, made strong magnets' net moments 14% too large on average, and gave moments to 13 of 22 that have no magnetic order. Its competing phases and elements may have used any of our builds. Put on one zero, their energies agreed within 0.13 meV per atom in nine of ten, but about one magnetic run in fifty ended in another state."}, "notes": ["The moments are spins alone, and a site's is that within a sphere whose radius is about 0.4 of its atom's shortest bond.", "The values with spin–orbit coupling rest on a further run, with no atom moved and the spins started along c. All the others leave it out.", "Plain r²SCAN's moments in the antiferromagnetic metals that we tested were about right where the measured ones are large, but 1 to 2 μB too high where those are about 2 μB or less. Plain r²SCAN also gives moments, small or large, to many metals that have no magnetic order."], "caution": "Some of these results are doubtful; see the notes after them.", "structure": {"cell": {"a": 7.05}, "sites": [["Ti", "4a", 0, 0, 0], ["Mn", "16e", 0.6243, 0.6243, 0.6243], ["Sn", "4c", 0.25, 0.25, 0.25]], "relaxed_in": "r²SCAN", "starting_structure": "a calculated one from the Alexandria database"}, "values": {"magnetic_order": "antiferromagnetic", "kind_of_order_is_decided_in_this_method": true, "net_moment_μB_per_formula_unit": 0.0, "site_moments_μB": {"Mn": [2.82, -2.82]}, "with_spin_orbit": {"sizes_of_spin_moments_μB": {"Mn": 2.82}}, "without_it_on_the_same_k_points": {"sizes_of_spin_moments_μB": {"Mn": 2.82}}, "list_of_orders": [{"order": "the ground state's order (spins opposed in 2/3 of the Mn–Mn pairs at 2.48 Å, none at 2.51 Å and 2/3 at 4.32 Å)", "energy_meV_per_magnetic_atom": -190}, {"order": "spins opposed in 2/3 of the Mn–Mn pairs at 2.48 Å, 2/3 at 2.51 Å and 1/3 at 4.32 Å", "energy_meV_per_magnetic_atom": -113}, {"order": "spins opposed in 2/3 of the Mn–Mn pairs at 2.48 Å, 2/3 at 2.51 Å and 2/3 at 4.32 Å", "energy_meV_per_magnetic_atom": -105}, {"order": "Mn opposed to Ti (spins opposed in none of the Mn–Mn pairs at 2.48 Å, none at 2.51 Å, all of the Mn–Ti pairs at 2.92 Å and none of the Mn–Mn pairs at 4.32 Å) (1.2 μB on Ti)", "energy_meV_per_magnetic_atom": 0}]}, "ground_state": {"method": "r²SCAN", "program": "dft", "energy_above_hull_meV_per_atom": 125}, "notes_on_the_results": {"notes": ["By their coarse meshes of k-points, the list's energies can be several meV off.", "Spins are opposed in 2/3 of the Mn–Mn pairs at 2.48 Å and in none at 2.51 Å. The spins form (100) layers 1.8 Å apart, two up and two down.", "This is the lowest state found from 22 collinear starts. The list's distances and energies, per Mn, are from rougher runs with fewer k-points, on one structure close to the final one. With the two compared states relaxed and with the full k-points, this state lies 227 meV per Mn below the state that parallel spins led to. Some spins of a parallel start turned over by themselves, so there is no relaxed parallel state to compare with. The list leaves out further states, from −103 up.", "In its magnetic order, a distortion strains the crystal by up to 0.5% and shifts atoms by up to 0.03 Å, which is averaged out in the structure that is given."]}}